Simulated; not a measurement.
{"series": "decomposition of an adsorbed fragment, as the crystal changes (reaction: SiH₂* → SiH* + H*; face: (001)-2×1; cover of the other sites: none; site: the two atoms of one dimer, bridged; strain: strained by −1.5% in its plane)", "what_changes": "the crystal", "about": "These values are gathered from the members' own records, and the series may have further members that aren't given here. A pair of members is compared in the methods that have both. The methods disagree on it if two put it in opposite orders, each by more than any stated margin, and it's otherwise too close to tell if one is within that margin. Signs are counted likewise. A percentage is null where the mean size is within the margin. Agreement between methods doesn't show that they're right.", "quantities": [{"quantity": "the barrier from the lowest earlier minimum on the surface to the saddle, in eV", "methods_and_checks": ["Plane-wave PAW DFT on slabs in the DFT code, with no zero-point terms. A learned potential proposed the structures, r²SCAN+rVV10 converged them, and any other method is a single point on those. This sort of step missed our check against measurements. Against a barrier that we estimated from the measured lifetime of SiH₃ on Si(001) and an assumed prefactor, with zero-point terms added and the lowest of our mechanisms, r²SCAN+rVV10 was 0.34 eV too low (36% of its size). On the same structures the error was 0.34 eV (37%) in HSE06-D3(BJ), 0.53 eV (56%) in rev-vdW-DF2, 0.40 eV (43%) in RPBE. RPBE has no dispersion term, so can put a state that dispersion binds, as it does a large adsorbed molecule, far too high. The methods' agreement is therefore also counted without it."], "members": [{"member": "Ge, bridging the two atoms of one dimer (Ge and Ge)", "r²SCAN+rVV10": 1.33, "HSE06-D3(BJ)": 1.45, "rev-vdW-DF2": 1.15, "RPBE": 1.25}, {"member": "Si, bridging the two atoms of one dimer (Si and Si)", "note": "Its own record lists a doubt.", "r²SCAN+rVV10": 1.08, "HSE06-D3(BJ)": 1.19, "rev-vdW-DF2": 1.0, "RPBE": 1.04}], "agreement": {"margin": 0.03, "all methods but RPBE": {"on_each_member's_sign": {"agree": 2, "disagree": 0}, "on_each_pair's_order": {"agree": 1, "disagree": 0}}, "all methods": {"on_each_member's_sign": {"agree": 2, "disagree": 0}, "on_each_pair's_order": {"agree": 1, "disagree": 0}}, "HSE06-D3(BJ) against r²SCAN+rVV10": {"on_each_member's_sign": {"agree": 2, "disagree": 0}, "on_each_pair's_order": {"agree": 1, "disagree": 0}, "mean_difference": 0.115, "mean_absolute_difference_as_percent_of_the_mean_size": 9.5, "mean_absolute_difference_in_changes_between_members_as_percent_of_their_mean_size": 4.0}, "rev-vdW-DF2 against r²SCAN+rVV10": {"on_each_member's_sign": {"agree": 2, "disagree": 0}, "on_each_pair's_order": {"agree": 1, "disagree": 0}, "mean_difference": -0.13, "mean_absolute_difference_as_percent_of_the_mean_size": 10.8, "mean_absolute_difference_in_changes_between_members_as_percent_of_their_mean_size": 40.0}, "RPBE against r²SCAN+rVV10": {"on_each_member's_sign": {"agree": 2, "disagree": 0}, "on_each_pair's_order": {"agree": 1, "disagree": 0}, "mean_difference": -0.06, "mean_absolute_difference_as_percent_of_the_mean_size": 5.0, "mean_absolute_difference_in_changes_between_members_as_percent_of_their_mean_size": 16.0}}}, {"quantity": "the largest rise on the whole way from the reactants to the products, any desorption included, in eV", "methods_and_checks": ["Plane-wave PAW DFT on slabs in the DFT code, with no zero-point terms. A learned potential proposed the structures, r²SCAN+rVV10 converged them, and any other method is a single point on those. This sort of step missed our check against measurements. Against a barrier that we estimated from the measured lifetime of SiH₃ on Si(001) and an assumed prefactor, with zero-point terms added and the lowest of our mechanisms, r²SCAN+rVV10 was 0.34 eV too low (36% of its size). On the same structures the error was 0.34 eV (37%) in HSE06-D3(BJ), 0.53 eV (56%) in rev-vdW-DF2, 0.40 eV (43%) in RPBE. RPBE has no dispersion term, so can put a state that dispersion binds, as it does a large adsorbed molecule, far too high. The methods' agreement is therefore also counted without it."], "members": [{"member": "Ge, bridging the two atoms of one dimer (Ge and Ge)", "r²SCAN+rVV10": 1.33, "HSE06-D3(BJ)": 1.45, "rev-vdW-DF2": 1.15, "RPBE": 1.25}, {"member": "Si, bridging the two atoms of one dimer (Si and Si)", "note": "Its own record lists a doubt.", "r²SCAN+rVV10": 1.08, "HSE06-D3(BJ)": 1.19, "rev-vdW-DF2": 1.0, "RPBE": 1.04}], "agreement": {"margin": 0.03, "all methods but RPBE": {"on_each_member's_sign": {"agree": 2, "disagree": 0}, "on_each_pair's_order": {"agree": 1, "disagree": 0}}, "all methods": {"on_each_member's_sign": {"agree": 2, "disagree": 0}, "on_each_pair's_order": {"agree": 1, "disagree": 0}}, "HSE06-D3(BJ) against r²SCAN+rVV10": {"on_each_member's_sign": {"agree": 2, "disagree": 0}, "on_each_pair's_order": {"agree": 1, "disagree": 0}, "mean_difference": 0.115, "mean_absolute_difference_as_percent_of_the_mean_size": 9.5, "mean_absolute_difference_in_changes_between_members_as_percent_of_their_mean_size": 4.0}, "rev-vdW-DF2 against r²SCAN+rVV10": {"on_each_member's_sign": {"agree": 2, "disagree": 0}, "on_each_pair's_order": {"agree": 1, "disagree": 0}, "mean_difference": -0.13, "mean_absolute_difference_as_percent_of_the_mean_size": 10.8, "mean_absolute_difference_in_changes_between_members_as_percent_of_their_mean_size": 40.0}, "RPBE against r²SCAN+rVV10": {"on_each_member's_sign": {"agree": 2, "disagree": 0}, "on_each_pair's_order": {"agree": 1, "disagree": 0}, "mean_difference": -0.06, "mean_absolute_difference_as_percent_of_the_mean_size": 5.0, "mean_absolute_difference_in_changes_between_members_as_percent_of_their_mean_size": 16.0}}}, {"quantity": "the reaction energy, in eV", "methods_and_checks": ["Plane-wave PAW DFT on slabs in the DFT code, with no zero-point terms. A learned potential proposed the structures, r²SCAN+rVV10 converged them, and any other method is a single point on those. This sort of step missed our check against measurements. Against a barrier that we estimated from the measured lifetime of SiH₃ on Si(001) and an assumed prefactor, with zero-point terms added and the lowest of our mechanisms, r²SCAN+rVV10 was 0.34 eV too low (36% of its size). On the same structures the error was 0.34 eV (37%) in HSE06-D3(BJ), 0.53 eV (56%) in rev-vdW-DF2, 0.40 eV (43%) in RPBE. RPBE has no dispersion term, so can put a state that dispersion binds, as it does a large adsorbed molecule, far too high. The methods' agreement is therefore also counted without it."], "members": [{"member": "Ge, bridging the two atoms of one dimer (Ge and Ge)", "r²SCAN+rVV10": 0.32, "HSE06-D3(BJ)": 0.33, "rev-vdW-DF2": 0.25, "RPBE": 0.35}, {"member": "Si, bridging the two atoms of one dimer (Si and Si)", "note": "Its own record lists a doubt.", "r²SCAN+rVV10": 0.09, "HSE06-D3(BJ)": 0.16, "rev-vdW-DF2": 0.19, "RPBE": 0.23}], "agreement": {"margin": 0.03, "all methods but RPBE": {"on_each_member's_sign": {"agree": 2, "disagree": 0}, "on_each_pair's_order": {"agree": 1, "disagree": 0}}, "all methods": {"on_each_member's_sign": {"agree": 2, "disagree": 0}, "on_each_pair's_order": {"agree": 1, "disagree": 0}}, "HSE06-D3(BJ) against r²SCAN+rVV10": {"on_each_member's_sign": {"agree": 2, "disagree": 0}, "on_each_pair's_order": {"agree": 1, "disagree": 0}, "mean_difference": 0.04, "mean_absolute_difference_as_percent_of_the_mean_size": 19.5, "mean_absolute_difference_in_changes_between_members_as_percent_of_their_mean_size": 26.1}, "rev-vdW-DF2 against r²SCAN+rVV10": {"on_each_member's_sign": {"agree": 2, "disagree": 0}, "on_each_pair's_order": {"agree": 1, "disagree": 0}, "mean_difference": 0.015, "mean_absolute_difference_as_percent_of_the_mean_size": 41.5, "mean_absolute_difference_in_changes_between_members_as_percent_of_their_mean_size": 73.9}, "RPBE against r²SCAN+rVV10": {"on_each_member's_sign": {"agree": 2, "disagree": 0}, "on_each_pair's_order": {"agree": 1, "disagree": 0}, "mean_difference": 0.085, "mean_absolute_difference_as_percent_of_the_mean_size": 41.5, "mean_absolute_difference_in_changes_between_members_as_percent_of_their_mean_size": 47.8}}}]}